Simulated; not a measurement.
{"formula": "V3Fe", "space_group": "P4/mmm", "property": "orbital make-up of the electronic states", "method": {"name": "r²SCAN, with Löwdin's projections of the states", "program": "our DFT code", "known_error": "In our tests on 61 crystals, our DFT code and VASP agreed within 0.05 eV on a centre and 1 point on a share nine times in ten, but another choice of orbitals often changes a share by 10 to 60% of itself, and typically moves a centre by 0.1 eV, or by 0.3 for an early metal's d and 0.7 for a metal's p."}, "notes": ["Our DFT code projects the states on free atoms' orbitals, made orthogonal by Löwdin's method, and our own script averages over energy, so counts and shares are approximate.", "A shell's centre is the mean energy of the middle 80% of its filled states, over all its element's atoms, and its marks are the means around their 10% and 90% points. Its count includes its share of the bonds, so a formally empty shell has one too.", "Energies are from the Fermi level, and states are counted down to −12 eV, or −17 for V 3d. A shell may have gaps between its marks, so its centre is a mean and needn't be a level. Weight in a distant band can pull a mark far out, and the centre too.", "Densities of states are of both spins, and are converged to about 5%, except beside narrow peaks and in dips. Those at the Fermi level are averaged over about 0.1 eV, so beside a steep edge they take in its tail.", "The rest of the states lies in shells that aren't named, such as most elements' outer s, or in no orbital, as between the atoms. Most metals' empty p shells aren't projected on, so their neighbours' counts and shares take in part of that weight.", "The remaining notes are on the crystal's structure and ground state.", "r²SCAN puts the magnetic metals Cr, Fe and Co too low in energy beside many of their compounds, so one that has been made can seem unstable, most of all where that element is among its competing phases.", "r²SCAN can give a metal moments that are too large, or that the real one lacks, and can choose the wrong order."], "caution": "The crystal's structure or ground state is in some doubt; see the notes after the results.", "structure": {"cell": {"a": 4.141, "c": 2.945}, "sites": [["V", "1a", 0, 0, 0], ["V", "2e", 0, 0.5, 0.5], ["Fe", "1c", 0.5, 0.5, 0]], "relaxed_in": "r²SCAN", "starting_structure": "a calculated one from the Alexandria database"}, "values": {"filled_shells": {"V 3d": {"electrons_per_atom": 4.0, "centre_eV": -1.59, "lower_mark_eV": -3.4, "upper_mark_eV": -0.3}, "Fe 3d": {"electrons_per_atom": 6.8, "centre_eV": -2.4, "lower_mark_eV": -3.6, "upper_mark_eV": -0.9}}, "states_at_the_fermi_level_per_eV_per_atom": 0.69, "mean_states_per_eV_per_atom_in_ranges_from_the_fermi_level": {"−1.5 to 0 eV": 1.43, "−0.3 to 0 eV": 1.11, "0 to 0.3 eV": 0.62, "0 to 1.5 eV": 0.88}, "shares_at_the_fermi_level_percent": {"V 3d": 71, "Fe 3d": 13, "the rest": 15}, "states_at_the_fermi_level_per_eV_per_atom_of_its_element": {"V 3d": 0.65, "Fe 3d": 0.37}}, "ground_state": {"method": "r²SCAN", "program": "our DFT code", "energy_above_hull_meV_per_atom": 20, "magnetic_order": "ferrimagnetic"}, "notes_on_the_results": {"notes": ["Within 1.5 eV of the Fermi level the density of states, per eV and atom and averaged over about 0.1 eV, is highest (1.76) at −0.45 eV. It stays above half of that from −2.12 to −0.08 eV, which reaches beyond those 1.5 eV. Within 1.5 eV of the Fermi level it is lowest (0.61) at +0.15 eV.", "The remaining notes are on the crystal's structure and ground state.", "The crystal lies 20 meV per atom above another structure of this formula, one built by analogy with a form of Mn₃Fe, in space group P4/mmm too but with its atoms arranged differently.", "Another structure of this formula, one from the Materials Project in space group Pm-3n, lies 7 meV per atom below the crystal."]}, "run_times": {"this_property": ["Our DFT code, r²SCAN single point with density of states (4 atoms, 972 k-points, 5,632-point k-mesh for the density of states, spin-polarised): 68 s on 4 vCPUs (Intel Xeon)."]}}